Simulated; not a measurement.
{"formula": "Mg2Hf2Zr", "space_group": "I4/mmm", "property": "optical response and colour of a metal", "method": {"name": "r²SCAN", "program": "dft", "known_error": "In our tests on 21 metals, its reflectance near 633 nm missed the measured one by 4 percentage points in the median, but by 19 to 28 in copper, TiN and AuAl₂, and in an earlier test by 38 in VN."}, "notes": ["The spectrum is that of independent particles, without local fields or spin–orbit coupling. The free electrons' damping isn't calculated, but taken as 0.1 eV. The transitions between bands are smeared by 0.1 eV, and their lifetimes, which would smooth peaks and dips, are left out.", "A reflectance is a flat surface's at normal incidence, and the colour is that of its mirror reflection in daylight. They and ε are means over polarisations. The film is free-standing and has that mean ε, and the sunlight is AM1.5G. The sphere is far smaller than the wavelength, and a value for a range is a mean over photon energy. The dip is the lowest clear local minimum from 390 to 750 nm, and its place is only rough.", "The lowest plasmon is taken as the first energy at which ε₁ rises through zero with an ε₂ under 2, or under 5 if that zero is sharp. The strongest peak of energy loss can lie far higher. Over 8 eV ε₁ often grazes zero, so the plasmon can be many eV wide, and another zero could have counted. Its energy hasn't been tested against measurement."], "structure": {"cell": {"a": 3.167, "c": 22.275}, "sites": [["Mg", "4e", 0, 0, 0.2012], ["Hf", "4e", 0, 0, 0.4005], ["Zr", "2a", 0, 0, 0]], "relaxed_in": "r²SCAN", "starting_structure": "a calculated one from the Alexandria database"}, "values": {"unscreened_plasma_energy_of_free_electrons_eV": 3.76, "least_unscreened_plasma_energy_over_polarisations_eV": 2.14, "polarisation_of_plasmon_and_onset": "across c", "lowest_plasmon_eV": 14.65, "interband_onset_eV": null, "reflectance_percent": {"450 nm": 60, "550 nm": 59, "633 nm": 64, "650 nm": 65}, "permittivity_at_633_nm": {"ε1": -8.7, "ε2": 23}, "dip_in_reflectance": {"wavelength_nm": 400, "reflectance_percent": 53}, "interband_ε2": {"0.5 eV": 59, "0.75 eV": 50, "1 eV": 46, "1.25 eV": 39, "1.5 eV": 37, "2 eV": 22, "3 eV": 13, "5 eV": 5.1}, "plasmonic_quality_−ε1/ε2_at_633_nm": 0.37, "colour_CIELAB": {"L*": 82, "a*": 3, "b*": 0, "C*": 3}, "sunlight_absorbed_by_an_opaque_piece_percent": 36, "daylight_through_a_10_nm_film_percent": 21, "width_of_hyperbolic_range_eV": 0.0, "absorption_of_a_small_sphere_in_water_um2_per_um3": {"400 to 700 nm": 15, "700 to 1350 nm": 3.9}, "mean_interband_ε2_from_800_to_2500_nm": 46}, "ground_state": {"method": "r²SCAN", "program": "dft", "energy_above_hull_meV_per_atom": 49, "magnetic_order": "none"}, "notes_on_the_results": {"notes": ["The free electrons' plasma energy is 3.76 eV (4.3 across c and 2.1 along c). The plasmon is given for light polarised across c, where the crystal conducts best. With the transitions between bands, the lowest plasmon lies at 14.65 eV, where that polarisation's ε₁ rises through zero and ε₂, with the free electrons' part, is 0.53.", "For light polarised across c, the ε₂ of the transitions between bands is already over 1 at 0.3 eV, the lowest energy that is looked at, so no onset is given. A clear window, in which it stays under 1 just above the plasmon, is looked for only where the plasmon lies under 5 eV.", "The absorption of a small sphere of it in water has no strong, clear peak between 0.5 and 5 eV, but rises to 104 μm² per μm³ by 5 eV. The sphere's plasmon needs ε₁ near −3.5 and a small ε₂.", "From 0.3 eV, the lowest energy that is looked at, to 1.45 eV, ε₁ is negative for one polarisation and positive for another. But to count as hyperbolic it has to be larger in size than ε₂ in both, and no such range is 0.05 eV wide. Within that stretch it comes nearest at 0.43 eV, where ε is −43 + 83i across c and 32 + 61i along c."]}, "run_times": {"this_property": ["r²SCAN single point with independent-particle optics (5 atoms, 512 k-points, 256-point k-mesh for the optics, 91 bands, k·p interpolation between the k-points): 59 s on 4 vCPUs (AMD EPYC)."]}}